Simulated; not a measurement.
{"formula": "Ba2AgIn3Ga4", "space_group": "P-4m2", "property": "plasma frequency and Fermi velocity", "method": {"name": "r²SCAN", "program": "The DFT code and BoltzTraP2 26.3.1", "known_error": "In our tests on 28 metals, its plasma frequencies missed the measured ones by 13% in the median and were mostly too high, most of all in the magnets Fe and FeSn, at 1.7 and 2.6 times the measured."}, "notes": ["BoltzTraP2 interpolated the bands from 544 irreducible k-points. The sums over the Fermi surface are at 300 K, without spin–orbit coupling. The plasma frequency is Drude's, unscreened. All electrons are taken to have one mean free path λ, which isn't calculated. Correlations that make electrons heavier are left out."], "values": {"plasma_frequency_eV": 3.93, "rms_fermi_velocity_1e5_m_per_s": 6.56, "resistivity_times_mean_free_path_1e-16_ohm_m2": 22.2, "lowest_plasma_frequency_eV": 3.02, "highest_plasma_frequency_eV": 4.32, "resistivity_times_mean_free_path_along_best_axis_1e-16_ohm_m2": 18.2, "resistivity_times_mean_free_path_along_worst_axis_1e-16_ohm_m2": 39.5}, "structure": {"cell": {"a": 4.728, "c": 11.402}, "sites": [["Ba", "2g", 0, 0.5, 0.2511], ["Ag", "1a", 0, 0, 0], ["In", "1b", 0.5, 0.5, 0], ["In", "2g", 0, 0.5, 0.6313], ["Ga", "1c", 0.5, 0.5, 0.5], ["Ga", "1d", 0, 0, 0.5], ["Ga", "2g", 0, 0.5, 0.873]], "relaxed_in": "r²SCAN", "starting_structure": "a calculated one from the Alexandria database"}, "ground_state": {"method": "r²SCAN", "program": "dft", "energy_above_hull_meV_per_atom": 43, "magnetic_order": "none"}, "notes_on_the_results": {"notes": ["The plasma frequency is 4.32 eV in the ab plane and 3.02 along c, with a root mean square of 3.93. On their own k-mesh, these sums have 0.35 states per eV and atom at the Fermi level.", "The resistivity times λ is 18.2 × 10⁻¹⁶ Ω m² in the ab plane and 39.5 along c, with a harmonic mean of 22.2."]}, "run_times": {"this_property": ["r²SCAN single point with band energies (10 atoms, 196 k-points, bands at 40 k-points): 27 s on 4 vCPUs (AMD EPYC).", "r²SCAN single point with band energies, 6 runs (10 atoms, 196 k-points): from 13 s (bands at 92 k-points) to 42 s (bands at 320 k-points) on 16 vCPUs, summing to 2.9 min.", "BoltzTraP2, band interpolation and Boltzmann transport, 4 runs (10 atoms): from 3 s (4 bands, 40 irreducible k-points) to 8 s (5 bands, 544 irreducible k-points) on 4 vCPUs (AMD EPYC), summing to 20 s.", "Together these used 50 vCPU-minutes."]}}